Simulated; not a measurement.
{"formula": "FeBO3", "space_group": "R-3c", "property": "altermagnetism and spin splitting", "method": {"name": "r²SCAN+U (U = 2.5 eV on Fe)", "program": "dft", "known_error": "Its classing of a given order agreed with a second analysis for all 137 antiferromagnets in our tests, and r²SCAN overstated the largest splitting by 40% in the one metal that we set against photoemission (Yang et al., arXiv:2405.12575)."}, "notes": ["In the calculated order, spins are opposed in all of the Fe–Fe pairs at 3.61 Å and in none at 4.63 Å. The real crystal's pattern can be another.", "A mean splitting is over a k-mesh with points where symmetry allows no splitting, which in our tests made it typically 5% too low, and can hide most of a small one.", "The search can miss an order that alternates from cell to cell, which would be no altermagnet. In our tests on 166 altermagnets that such a search had put below all other sorts of order, a missed one cut that lead by over 25% in a quarter of them, and lay below the altermagnet in two.", "The remaining notes are on the crystal's structure and ground state.", "In our tests on oxides, the gap in r²SCAN with a U missed measured ones by 0.5 eV on average, and was about as often too wide as too narrow.", "r²SCAN+U can choose the wrong magnetic order, or give one to a crystal that really has none."], "structure": {"cell": {"a": 4.633, "c": 14.535}, "sites": [["Fe", "6b", 0, 0, 0], ["B", "6a", 0, 0, 0.25], ["O", "18e", 0.2972, 0, 0.25]], "relaxed_in": "r²SCAN+U (U = 2.5 eV on Fe)", "starting_structure": "a measured one from the Crystallography Open Database"}, "values": {"is_altermagnet": true, "largest_spin_moment_within_a_sphere_μB": 4.05, "wave_type": "g", "mean_splitting_in_the_top_1_eV_of_filled_states_eV": 0.057, "mean_splitting_in_the_bottom_1_eV_of_empty_states_eV": 0.009, "largest_splitting_in_those_filled_states_eV": 0.341, "is_clearly_below_other_sorts_of_order": true, "best_other_order_less_best_altermagnet_meV_per_magnetic_atom": 38}, "measured": ["Measured: ordered moment 4.7 μB (for Fe, at 77 K).", "Measured: ordered moment 4.7 μB (for Fe, 77 K)."], "ground_state": {"method": "r²SCAN+U", "program": "dft", "energy_above_hull_meV_per_atom": 0, "magnetic_order": "antiferromagnetic"}, "notes_on_the_results": {"notes": ["It is an altermagnet, of g-wave type. No translation or inversion takes one spin's atoms to the other's, but a twofold rotation does. So the two spins' bands are split, with a sign that changes across four surfaces through Γ. Of the orders that were searched, the best that isn't an altermagnet lies 38 meV per Fe higher. That compares the best order of each sort on the structure and k-points of the search's rougher runs, and so leaves out what each gains by relaxing.", "The splittings leave out spin–orbit coupling, and are between each band and the same band of the other spin at its k-point. The largest splitting found in the top 1 eV of the filled states is 0.34 eV, between −0.95 and −0.61 eV from the valence top, at a point near k = (0.2, 0.27, 0.33). Bands are paired in order of energy, which understates a splitting where they cross. Here k is in the reciprocal axes of the conventional cell."]}}